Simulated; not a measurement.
{"formula": "FePS3", "space_group": "C2/m", "property": "relaxed structure and ground state", "method": {"name": "PBEsol", "program": "VASP 6.6.1", "in_general": "The crystal is relaxed with density functional theory in VASP, a plane-wave PAW code, using PBEsol, a GGA functional, with spin. DFT starts from a learned potential's guess (PET-MAD or PET-OMat) where that lies near the starting structure, and from the starting structure too where the guess goes far. A few collinear magnetic orders are tried wherever a moment survives, and the relaxation keeps the starting symmetry unless such an order lowers it. All this is at 0 K, for perfectly ordered crystals, without zero-point energy, spin–orbit coupling, a Hubbard U or long-range dispersion forces. VASP gives the energies, forces and stresses, and our own optimiser moves the atoms and the cell, with the stress corrected for the finite cutoff."}, "structure": {"cell": {"a": 5.719, "b": 9.883, "c": 6.208, "beta": 108.82}, "sites": [["Fe", "4g", 0, 0.1668, 0], ["P", "4i", 0.4342, 0, 0.8171], ["S", "4i", 0.2139, 0, 0.2303], ["S", "8j", 0.2648, 0.3152, 0.2287]], "relaxed_in": "PBEsol", "starting_structure": "a measured one from the Crystallography Open Database", "before_relaxation": {"space_group": "C2/m", "cell": {"a": 5.934, "b": 10.28, "c": 6.772, "beta": 107.2}, "sites": [["Fe", "4g", 0, 0.1672, 0], ["P", "4i", 0.4429, 0, 0.8292], ["S", "4i", 0.2508, 0, 0.2474], ["S", "8j", 0.2481, 0.3341, 0.2479]]}}, "values": {"volume_Å3_per_atom": 16.61, "density_g_per_cm3": 3.66, "formation_energy_eV_per_atom": -0.314, "band_gap_eV": 0.0, "magnetic_order": "none"}, "measured": ["Measured at an unlisted temperature: a = 5.934 Å, b = 10.280 Å, c = 6.772 Å and β = 107.20° (Klingen et al., Zeitschrift für anorganische und allgemeine Chemie 401, 97, 1973; COD 1527654). The relaxed volume is 15.8% smaller. In the measured cell, the relaxed fractional coordinates put every atom within 0.27 Å of its measured place. One Fe atom's 6 nearest S in the measured crystal lie at a mean of 2.55 Å, and in the relaxed one the same atoms lie at a mean of 2.26 Å. One P atom's 3 nearest S in the measured crystal lie at a mean of 2.03 Å, and in the relaxed one the same atoms lie at a mean of 2.12 Å. Either the calculation or the measurement may be at fault, since published coordinates are often much less sure than the cell."], "notes_on_the_results": {"notes": ["Relaxed FePS₃: space group C2/m, 10 atoms in the primitive cell, 16.61 Å³ per atom, 3.66 g/cm³", "Neighbours: Fe has 6 S (2 at 2.25 and 4 at 2.26 Å) [FeS₆ octahedron, angles 86 to 99°]. P has 3 S (2 at 2.12 and 1 at 2.13 Å) and 1 P at 2.15 Å. S1 has 1 P at 2.13 Å and 2 Fe at 2.26 Å. S2 has 1 P at 2.12 Å and 2 Fe at 2.25 and 2.26 Å. The shortest Fe–Fe distance is 3.30 Å.", "The strongest bonds, judged by their lengths, form layers, and the shortest contact between those is P–S at 3.45 Å.", "DFT ends in this structure both from the starting structure and from a learned potential's guess.", "Formation energy: −0.314 eV per atom, from hcp Fe (space group P6_3/mmc, antiferromagnetic in PBEsol, unlike the real metal; PBEsol puts this form 36 meV per atom lower than bcc Fe), black P (space group Cmce; measured enthalpies usually start from red P or else from white P, which lies higher) and orthorhombic S₈ (space group Fddd).", "Magnetism: no moments. No lower state came from starting with parallel or opposed spins.", "Band gap (PBEsol): none, as the valence and conduction bands overlap, by at least 0.03 eV. The density of states at the Fermi level, averaged over about 0.1 eV, is 0.21 per eV per atom."]}, "run_times": {"this_calculation": ["VASP, PBEsol single point, 15 runs (10 atoms, light settings): from 39 s (180 k-points) to 2.9 min (160 k-points, spin-polarised) on 16 vCPUs, summing to 22 min.", "VASP, PBEsol single point, 13 runs (20 atoms, spin-polarised, light settings): from 1.8 min to 4.5 min (both of those: 80 k-points) on 32 vCPUs, summing to 37 min.", "The learned potential PET-OMat, finite-difference Hessian to precondition DFT's relaxation, 13 runs: from 9 s to 17 s (both of those: 10 atoms) on 4 vCPUs (Intel Xeon), summing to 2.5 min.", "VASP, PBEsol relaxation, unconverged (10 atoms, 100 k-points, spin-polarised, 26 steps): 20 min on 16 vCPUs (AMD EPYC).", "VASP, PBEsol relaxation, 10 runs (10 atoms): from 98 s (63 k-points, 5 steps) to 37 min (108 k-points, spin-polarised, 23 steps) on 16 vCPUs, summing to 2.2 h.", "VASP, PBEsol relaxation, 2 runs (20 atoms, spin-polarised): 9.0 min (147 k-points, 3 steps) and 17 min (54 k-points, 7 steps) on 32 vCPUs.", "VASP, PBEsol single point with band energies (10 atoms, 256 k-points, bands at 1,035 k-points): 10 min on 16 vCPUs (Intel Xeon).", "Together these used 83 vCPU-hours."]}}